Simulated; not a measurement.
{"series": "Ions by the loss of X from TaO2X, in the gas", "what_changes": "the ligand X", "about": "These values are gathered from the members' own records, and the series may have further members that aren't given here. A pair of members is compared in the methods that have both. The methods disagree on it if two put it in opposite orders, each by more than any stated margin, and it's otherwise too close to tell if one is within that margin. Signs are counted likewise. A percentage is null where the mean size is within the margin. Agreement between methods doesn't show that they're right.", "quantities": [{"quantity": "the threshold at 0 K of dissociative attachment, with the electron on what is lost, in eV", "methods_and_checks": ["A threshold is the least energy that an electron has to bring for the parts at rest, with no barrier or resonance calculated, and a negative one means that the step gives out energy. Single points in PySCF, in a triple-zeta basis with diffuse functions (quadruple zeta for CCSD(T)), on ωB97X-D3(BJ) structures, with a shared spin–orbit shift and, unless the value is vertical, zero-point energy. A member may never have been made. Each ion has the lowest form that any start reached. Other isomers weren't searched for, and may lie lower. Thresholds of attachment aren't checked against measurements."], "members": [{"member": "e⁻ + TaO2H → TaO2 + H⁻ (X = H)", "ωB97M-V": 2.33, "PBE0-D3(BJ)": 2.31, "r²SCAN-D4": 2.26, "B2GP-PLYP-D3(BJ)": 2.42, "CCSD(T)": 2.3}, {"member": "e⁻ + TaO2F → TaO2 + F⁻ (X = F)", "ωB97M-V": 2.72, "PBE0-D3(BJ)": 2.6, "r²SCAN-D4": 2.69, "B2GP-PLYP-D3(BJ)": 2.56, "CCSD(T)": 2.61}, {"member": "e⁻ + TaO2Cl → TaO2 + Cl⁻ (X = Cl)", "ωB97M-V": 1.07, "PBE0-D3(BJ)": 0.99, "r²SCAN-D4": 1.01, "B2GP-PLYP-D3(BJ)": 1.05, "CCSD(T)": 1.02}, {"member": "e⁻ + TaO2Br → TaO2 + Br⁻ (X = Br)", "ωB97M-V": 0.7, "PBE0-D3(BJ)": 0.63, "r²SCAN-D4": 0.64, "B2GP-PLYP-D3(BJ)": 0.74, "CCSD(T)": 0.65}, {"member": "e⁻ + TaO2I → TaO2 + I⁻ (X = I)", "ωB97M-V": 0.25, "PBE0-D3(BJ)": 0.21, "r²SCAN-D4": 0.19, "B2GP-PLYP-D3(BJ)": 0.38, "CCSD(T)": 0.21}, {"member": "e⁻ + TaO2(OH) → TaO2 + OH⁻ (X = OH, hydroxo)", "ωB97M-V": 3.32, "PBE0-D3(BJ)": 3.22, "r²SCAN-D4": 3.24, "B2GP-PLYP-D3(BJ)": 3.17, "CCSD(T)": 3.14}], "agreement": {"margin": 0.05, "all methods": {"on_each_member's_sign": {"agree": 6, "disagree": 0}, "on_each_pair's_order": {"agree": 15, "disagree": 0}}, "PBE0-D3(BJ) against ωB97M-V": {"on_each_member's_sign": {"agree": 6, "disagree": 0}, "on_each_pair's_order": {"agree": 15, "disagree": 0}, "mean_difference": -0.0717, "mean_absolute_difference_as_percent_of_the_mean_size": 4.1, "mean_absolute_difference_in_changes_between_members_as_percent_of_their_mean_size": 3.0}, "r²SCAN-D4 against ωB97M-V": {"on_each_member's_sign": {"agree": 6, "disagree": 0}, "on_each_pair's_order": {"agree": 15, "disagree": 0}, "mean_difference": -0.06, "mean_absolute_difference_as_percent_of_the_mean_size": 3.5, "mean_absolute_difference_in_changes_between_members_as_percent_of_their_mean_size": 1.2}, "B2GP-PLYP-D3(BJ) against ωB97M-V": {"on_each_member's_sign": {"agree": 6, "disagree": 0}, "on_each_pair's_order": {"agree": 15, "disagree": 0}, "mean_difference": -0.0117, "mean_absolute_difference_as_percent_of_the_mean_size": 5.7, "mean_absolute_difference_in_changes_between_members_as_percent_of_their_mean_size": 9.8}, "CCSD(T) against ωB97M-V": {"on_each_member's_sign": {"agree": 6, "disagree": 0}, "on_each_pair's_order": {"agree": 15, "disagree": 0}, "mean_difference": -0.0767, "mean_absolute_difference_as_percent_of_the_mean_size": 4.4, "mean_absolute_difference_in_changes_between_members_as_percent_of_their_mean_size": 4.2}}}, {"quantity": "the threshold at 0 K of dissociative ionisation, in eV", "methods_and_checks": ["A threshold is the least energy that an electron has to bring for the parts at rest, with no barrier or resonance calculated, and a negative one means that the step gives out energy. Single points in PySCF, in a triple-zeta basis with diffuse functions (quadruple zeta for CCSD(T)), on ωB97X-D3(BJ) structures, with a shared spin–orbit shift and, unless the value is vertical, zero-point energy. A member may never have been made. Each ion has the lowest form that any start reached. Other isomers weren't searched for, and may lie lower. The check that follows covers only the members that are marked as within it. On 16 measured thresholds of dissociative ionisation (of halomethanes, three hydrides and three carbonyls), ωB97M-V is off by a mean of 0.25 eV (2.1%), which passes the limit of 3% that was set beforehand, as do its trends."], "members": [{"member": "e⁻ + TaO2H → TaO2⁺ + H + 2 e⁻ (X = H)", "ωB97M-V": 11.69, "PBE0-D3(BJ)": 11.61, "r²SCAN-D4": 11.68, "B2GP-PLYP-D3(BJ)": 11.49, "CCSD(T)": 11.58}, {"member": "e⁻ + TaO2F → TaO2⁺ + F + 2 e⁻ (X = F)", "ωB97M-V": 14.65, "PBE0-D3(BJ)": 14.54, "r²SCAN-D4": 14.71, "B2GP-PLYP-D3(BJ)": 14.48, "CCSD(T)": 14.5}, {"member": "e⁻ + TaO2Cl → TaO2⁺ + Cl + 2 e⁻ (X = Cl)", "ωB97M-V": 13.25, "PBE0-D3(BJ)": 13.23, "r²SCAN-D4": 13.32, "B2GP-PLYP-D3(BJ)": 13.12, "CCSD(T)": 13.09}, {"member": "e⁻ + TaO2Br → TaO2⁺ + Br + 2 e⁻ (X = Br)", "ωB97M-V": 12.53, "PBE0-D3(BJ)": 12.61, "r²SCAN-D4": 12.7, "B2GP-PLYP-D3(BJ)": 12.53, "CCSD(T)": 12.46}, {"member": "e⁻ + TaO2I → TaO2⁺ + I + 2 e⁻ (X = I)", "ωB97M-V": 11.77, "PBE0-D3(BJ)": 11.89, "r²SCAN-D4": 11.93, "B2GP-PLYP-D3(BJ)": 11.86, "CCSD(T)": 11.7}, {"member": "e⁻ + TaO2(OH) → TaO2⁺ + OH + 2 e⁻ (X = OH, hydroxo)", "ωB97M-V": 13.62, "PBE0-D3(BJ)": 13.52, "r²SCAN-D4": 13.59, "B2GP-PLYP-D3(BJ)": 13.46, "CCSD(T)": 13.47}], "agreement": {"margin": 0.05, "all methods": {"on_each_member's_sign": {"agree": 6, "disagree": 0}, "on_each_pair's_order": {"agree": 15, "disagree": 0}}, "PBE0-D3(BJ) against ωB97M-V": {"on_each_member's_sign": {"agree": 6, "disagree": 0}, "on_each_pair's_order": {"agree": 15, "disagree": 0}, "mean_difference": -0.0183, "mean_absolute_difference_as_percent_of_the_mean_size": 0.7, "mean_absolute_difference_in_changes_between_members_as_percent_of_their_mean_size": 8.3}, "r²SCAN-D4 against ωB97M-V": {"on_each_member's_sign": {"agree": 6, "disagree": 0}, "on_each_pair's_order": {"agree": 15, "disagree": 0}, "mean_difference": 0.07, "mean_absolute_difference_as_percent_of_the_mean_size": 0.6, "mean_absolute_difference_in_changes_between_members_as_percent_of_their_mean_size": 7.2}, "B2GP-PLYP-D3(BJ) against ωB97M-V": {"on_each_member's_sign": {"agree": 6, "disagree": 0}, "on_each_pair's_order": {"agree": 15, "disagree": 0}, "mean_difference": -0.095, "mean_absolute_difference_as_percent_of_the_mean_size": 1.0, "mean_absolute_difference_in_changes_between_members_as_percent_of_their_mean_size": 9.4}, "CCSD(T) against ωB97M-V": {"on_each_member's_sign": {"agree": 6, "disagree": 0}, "on_each_pair's_order": {"agree": 15, "disagree": 0}, "mean_difference": -0.118, "mean_absolute_difference_as_percent_of_the_mean_size": 0.9, "mean_absolute_difference_in_changes_between_members_as_percent_of_their_mean_size": 3.5}}}, {"quantity": "the threshold at 0 K of dissociative attachment, with the electron on what remains, in eV", "methods_and_checks": ["A threshold is the least energy that an electron has to bring for the parts at rest, with no barrier or resonance calculated, and a negative one means that the step gives out energy. Single points in PySCF, in a triple-zeta basis with diffuse functions (quadruple zeta for CCSD(T)), on ωB97X-D3(BJ) structures, with a shared spin–orbit shift and, unless the value is vertical, zero-point energy. A member may never have been made. Each ion has the lowest form that any start reached. Other isomers weren't searched for, and may lie lower. Thresholds of attachment aren't checked against measurements."], "members": [{"member": "e⁻ + TaO2H → TaO2⁻ + H (X = H)", "ωB97M-V": 0.79, "PBE0-D3(BJ)": 0.83, "r²SCAN-D4": 1.02, "B2GP-PLYP-D3(BJ)": 0.78, "CCSD(T)": 0.61}, {"member": "e⁻ + TaO2F → TaO2⁻ + F (X = F)", "ωB97M-V": 3.75, "PBE0-D3(BJ)": 3.76, "r²SCAN-D4": 4.06, "B2GP-PLYP-D3(BJ)": 3.77, "CCSD(T)": 3.54}, {"member": "e⁻ + TaO2Cl → TaO2⁻ + Cl (X = Cl)", "ωB97M-V": 2.35, "PBE0-D3(BJ)": 2.45, "r²SCAN-D4": 2.66, "B2GP-PLYP-D3(BJ)": 2.41, "CCSD(T)": 2.13}, {"member": "e⁻ + TaO2Br → TaO2⁻ + Br (X = Br)", "ωB97M-V": 1.63, "PBE0-D3(BJ)": 1.83, "r²SCAN-D4": 2.05, "B2GP-PLYP-D3(BJ)": 1.82, "CCSD(T)": 1.49}, {"member": "e⁻ + TaO2I → TaO2⁻ + I (X = I)", "ωB97M-V": 0.87, "PBE0-D3(BJ)": 1.11, "r²SCAN-D4": 1.28, "B2GP-PLYP-D3(BJ)": 1.15, "CCSD(T)": 0.74}, {"member": "e⁻ + TaO2(OH) → TaO2⁻ + OH (X = OH, hydroxo)", "ωB97M-V": 2.72, "PBE0-D3(BJ)": 2.74, "r²SCAN-D4": 2.94, "B2GP-PLYP-D3(BJ)": 2.75, "CCSD(T)": 2.5}], "agreement": {"margin": 0.05, "all methods": {"on_each_member's_sign": {"agree": 6, "disagree": 0}, "on_each_pair's_order": {"agree": 15, "disagree": 0}}, "PBE0-D3(BJ) against ωB97M-V": {"on_each_member's_sign": {"agree": 6, "disagree": 0}, "on_each_pair's_order": {"agree": 15, "disagree": 0}, "mean_difference": 0.102, "mean_absolute_difference_as_percent_of_the_mean_size": 5.0, "mean_absolute_difference_in_changes_between_members_as_percent_of_their_mean_size": 8.3}, "r²SCAN-D4 against ωB97M-V": {"on_each_member's_sign": {"agree": 6, "disagree": 0}, "on_each_pair's_order": {"agree": 15, "disagree": 0}, "mean_difference": 0.317, "mean_absolute_difference_as_percent_of_the_mean_size": 15.7, "mean_absolute_difference_in_changes_between_members_as_percent_of_their_mean_size": 7.3}, "B2GP-PLYP-D3(BJ) against ωB97M-V": {"on_each_member's_sign": {"agree": 6, "disagree": 0}, "on_each_pair's_order": {"agree": 15, "disagree": 0}, "mean_difference": 0.095, "mean_absolute_difference_as_percent_of_the_mean_size": 4.9, "mean_absolute_difference_in_changes_between_members_as_percent_of_their_mean_size": 9.4}, "CCSD(T) against ωB97M-V": {"on_each_member's_sign": {"agree": 6, "disagree": 0}, "on_each_pair's_order": {"agree": 15, "disagree": 0}, "mean_difference": -0.183, "mean_absolute_difference_as_percent_of_the_mean_size": 9.1, "mean_absolute_difference_in_changes_between_members_as_percent_of_their_mean_size": 3.4}}}]}